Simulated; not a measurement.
{"formula": "CaPbHgCl6", "space_group": "P-31c", "property": "relaxed structure and formation energy", "method": {"name": "r²SCAN+rVV10", "program": "dft"}, "notes": ["A learned potential took the relaxation's first steps, and DFT finished it. No distortion of lower symmetry was looked for, except any that an order of spins or orbitals brings, so the crystal may be unstable against one.", "The values with spin–orbit coupling rest on a further run, with no atom moved. All the others leave it out. In our tests on four compounds of Pb, formation energies lay 0.12 eV per atom below measured enthalpies on average without the coupling, and 0.03 below with it.", "The hull is built from a list of measured and predicted phases of these elements, in the same method. Most of those were relaxed by a learned potential and then loosely by DFT, which in a few left the potential's cell as it was.", "Without spin–orbit coupling, which lowers free atoms of Tl, Pb, Bi and Po, the cohesive energy is too high.", "The formation energy is relative to fcc Ca, fcc Pb, solid Hg and Cl₂ molecules.", "Our list of phases has no other structure of this formula, so none was compared.", "Without spin–orbit coupling, the gap in r²SCAN+rVV10 of a halide of Tl or Pb is typically about 10% too narrow.", "With spin–orbit coupling a gap in r²SCAN+rVV10 is usually too narrow, so it needn't be nearer the real one than the gap without."], "values": {"formation_energy_eV_per_atom": -1.657, "energy_above_hull_meV_per_atom": 49, "cohesive_energy_eV_per_atom": 3.2, "band_gap_eV": 2.85, "gap_is_direct": false, "least_direct_gap_eV": 2.99, "density_g_per_cm3": 4.32, "volume_Å3_per_atom": 28.22, "magnetic_order": "none", "formation_energy_with_spin_orbit_eV_per_atom": -1.617, "band_gap_with_spin_orbit_eV": 2.72, "least_direct_gap_with_spin_orbit_eV": 2.74, "dimensions_of_bonding": 3, "is_polar": false, "nearest_neighbours_Å": {"Hg–Cl": 2.67, "Ca–Cl": 2.72, "Pb–Cl": 2.89}, "neighbours": {"Ca": "6 Cl at 2.72 Å [CaCl₆ octahedron, angles 84 to 92°]", "Pb": "6 Cl at 2.89 Å [PbCl₆ octahedron]", "Hg": "6 Cl at 2.67 Å [HgCl₆ octahedron]", "Cl": "1 Hg at 2.67 Å, 1 Ca at 2.72 Å and 1 Pb at 2.89 Å"}, "shortest_distances_of_other_pairs_Å": {"Ca–Hg": 3.97}, "lowest_mixture_of_other_formulas": [{"formula": "HgCl2", "space_group": "Pnma", "share_of_atoms": 0.333, "formation_energy_eV_per_atom": -0.845, "structure_is_from": "the Materials Project"}, {"formula": "PbCl2", "space_group": "Pnma", "share_of_atoms": 0.333, "formation_energy_eV_per_atom": -1.464, "structure_is_from": "the Materials Project"}, {"formula": "CaCl2", "space_group": "Pbca", "share_of_atoms": 0.333, "formation_energy_eV_per_atom": -2.808, "structure_is_by_analogy": true}], "energy_above_that_mixture_meV_per_atom": 49}, "structure": {"cell": {"a": 6.874, "c": 12.412}, "sites": [["Ca", "2c", "1/3", "2/3", 0.25], ["Pb", "2b", 0, 0, 0], ["Hg", "2d", "2/3", "1/3", 0.25], ["Cl", "12i", 0.0058, 0.3544, 0.6276]], "relaxed_in": "r²SCAN+rVV10", "before_relaxation": {"source": "a calculated one from the Alexandria database", "space_group": "P-31c", "cell": {"a": 6.969, "c": 12.694}, "sites": [["Ca", "2c", "1/3", "2/3", 0.25], ["Pb", "2b", 0, 0, 0], ["Hg", "2d", "2/3", "1/3", 0.25], ["Cl", "12i", 0.0045, 0.3512, 0.6295]]}}, "notes_on_the_results": {"notes": ["Through its 6 Cl, Ca shares edges with 3 Hg, and corners with 6 Pb. Through its 6 Cl, Pb shares corners with 6 Ca and 6 Hg. Through its 6 Cl, Hg shares edges with 3 Ca, and corners with 6 Pb.", "The CaCl₂ in the mixture lies 10 meV per atom below a measured form, which is in space group Pnnm (COD 1011280).", "No moments survive from a start with parallel spins.", "The band gap is indirect, from a point near k = (0.33, 0.33, 0.42) to M. The least direct gap lies at a point near k = (0.33, 0.31, 0.47). Here k is in the reciprocal axes of the conventional cell."], "on_the_method": {"known_error": "On compounds with a large volume per atom in our tests, it missed measured formation enthalpies by 0.06 eV per atom and volumes by 1.7% on average. Its competing phases and elements may have used any of our builds. Put on one zero, their energies agreed within 0.13 meV per atom in nine of ten, but about one magnetic run in fifty ended in another state."}}, "run_times": {"relaxation_and_ground_state": ["The learned potential PET-MAD, first guess at the structure, which DFT may not use (18 atoms): 11 s on 4 vCPUs (Intel Xeon).", "r²SCAN+rVV10 single point, 3 runs (18 atoms): from 18 s (18 k-points) to 49 s (32 k-points, spin-polarised) on 4 vCPUs (Intel Xeon), summing to 96 s.", "r²SCAN+rVV10 relaxation (18 atoms, 32 k-points, 5 steps): 13 s on 16 vCPUs (Intel Xeon).", "r²SCAN+rVV10 single point with band energies, 2 runs (18 atoms, 32 k-points): 10 s (bands at 26 k-points) and 10 s (bands at 13 k-points) on 16 vCPUs.", "r²SCAN+rVV10 single point with band energies (18 atoms, 32 k-points, bands at 6 k-points): 24 s on 4 vCPUs (Intel Xeon).", "r²SCAN+rVV10+SOC single point with band energies, 2 runs (18 atoms, 18 k-points): 24 s (with a search for the band edges over many further k-points) and 37 s (bands at 9 k-points) on 16 vCPUs (Intel Xeon).", "Together these used 34 vCPU-minutes."]}}